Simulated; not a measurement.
{"formula": "CsAuI3", "space_group": "I4/mmm", "property": "relaxed structure and ground state", "method": {"name": "revPBE", "program": "dft", "in_general": "The crystal is relaxed with density functional theory in a plane-wave PAW code, using revPBE, a GGA functional, with spin. DFT starts from a learned potential's guess (PET-MAD or PET-OMat) where that lies near the starting structure, and from the starting structure too where the guess goes far. A few collinear magnetic orders are tried wherever a moment survives, and the relaxation keeps the starting symmetry unless such an order lowers it. All this is at 0 K, for perfectly ordered crystals, without zero-point energy, spin–orbit coupling, a Hubbard U or long-range dispersion forces.", "caveats": ["Spin–orbit coupling, which is left out, may narrow this gap. In our tests on 207 iodides, pooled over methods from PBE and r²SCAN to hybrids and G₀W₀, it took 0.2 eV off the gap in the median, and up to 0.5."]}, "values": {"volume_Å3_per_atom": 51.74, "density_g_per_cm3": 4.56, "formation_energy_eV_per_atom": -0.731, "band_gap_eV": 0.92, "least_direct_gap_eV": 1.08, "magnetic_order": "none"}, "structure": {"cell": {"a": 8.849, "c": 13.215}, "sites": [["Cs", "4d", 0, 0.5, 0.25], ["Au", "2a", 0, 0, 0], ["Au", "2b", 0, 0, 0.5], ["I", "4e", 0, 0, 0.1977], ["I", "8h", 0.284, 0.284, 0]], "relaxed_in": "revPBE", "starting_structure": "a measured one from the Crystallography Open Database", "before_relaxation": {"space_group": "I4/mmm", "cell": {"a": 8.284, "c": 12.092}, "sites": [["Cs", "4d", 0, 0.5, 0.25], ["Au", "2a", 0, 0, 0], ["Au", "2b", 0, 0, 0.5], ["I", "4e", 0, 0, 0.2139], ["I", "8h", 0.2742, 0.2742, 0]]}}, "measured": ["Measured at 297 K: a = 8.284 Å and c = 12.092 Å (Matsushita et al., Acta Crystallographica C, 1997; COD 2006239). The relaxed volume is 24.7% larger. In the measured cell, the relaxed fractional coordinates put every atom within 0.20 Å of its measured place."], "notes_on_the_results": {"notes": ["Relaxed CsAuI₃: space group I4/mmm, 10 atoms in the primitive cell, 51.74 Å³ per atom, 4.56 g/cm³", "Neighbours: Cs has 12 I (4 at 4.48 and 8 at 4.57 Å) [distorted CsI₁₂ cuboctahedron]. Au1 has 6 I (2 at 2.61 and 4 at 3.55 Å, the nearest two 180° apart). Au2 has 4 I at 2.70 Å [AuI₄ square]. I1 has 1 Au at 2.61 Å and 4 Cs at 4.48 Å. I2 has 2 Au at 2.70 and 3.55 Å (180° apart) and 4 Cs at 4.57 Å.", "Formation energy: −0.731 eV per atom, from bcc Cs (space group Im-3m), fcc Au (space group Fm-3m) and solid I₂ (space group Cmce).", "Magnetism: no moments survive from a start with parallel spins.", "Band gap (revPBE): 0.92 eV, indirect, from Γ to a point near k = (0.5, 0, 0.06). The least direct gap is 1.08 eV, at the zone-boundary point k = (0.5, 0, 0.5). Spin–orbit coupling, which is left out, may narrow this gap. In our tests on 207 iodides, pooled over methods from PBE and r²SCAN to hybrids and G₀W₀, it took 0.2 eV off the gap in the median, and up to 0.5. Here k is in the reciprocal axes of the conventional cell."]}, "run_times": {"this_calculation": ["revPBE single point, 2 runs (10 atoms): 14 s (128 k-points) and 16 s (3×3×3 k-mesh, spin-polarised) on 4 vCPUs.", "revPBE relaxation, 3 runs (10 atoms, 75 k-points): from 18 s (2 steps) to 48 s (7 steps) on 4 vCPUs (Intel Xeon), summing to 98 s.", "revPBE single point with band energies, 2 runs (10 atoms, 75 k-points): 31 s (bands at 19 k-points) and 43 s (bands at 35 k-points) on 4 vCPUs (Intel Xeon).", "Together these used 13 vCPU-minutes."]}}